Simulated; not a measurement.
{"formula": "AgBi(SO4)2", "space_group": "R-3", "property": "Seebeck coefficient against doping and temperature", "of": {"carriers": "holes"}, "method": {"name": "Boltzmann equation at a constant relaxation time, on HSE06's bands with spin–orbit coupling", "program": "The DFT code and BoltzTraP2 26.3.1", "known_error": "In our only tests with gaps over 1 eV in r²SCAN, on three oxides and TiCoSb, whose gaps reach 2.2 eV, it fell short of all 14 measured coefficients, typically by a third. Our tests had bands that were fitted to HSE06's levels at fewer k-points."}, "notes": ["Each mass is that of one parabolic band with as many holes and the same conductivity or Seebeck coefficient.", "The values without an axis are for grains of all orientations side by side.", "While one sign of carrier conducts, the coefficient depends on how the relaxation time changes with energy, and not on its length. The second set of values has scattering in proportion to the density of states, which in doped crystals missed measurements by more, nearly always falling short, and sometimes had the wrong sign.", "Doping only moves the Fermi level in the static crystal's bands, which is crude at 10²¹ per cm³. Phonon drag and polarons are left out, and whether the crystal can be so doped or so heated isn't calculated.", "The remaining notes are on the crystal's structure and ground state.", "r²SCAN puts Cu's and Ag's filled d levels too high, so such a compound's gap is typically 0.8 to 1.5 eV too narrow, and can close.", "With spin–orbit coupling a gap in r²SCAN is usually too narrow, so it needn't be nearer the real one than the gap without."], "caution": "Some of these results are doubtful; see the notes after them.", "structure": {"cell": {"a": 5.037, "c": 21.271}, "sites": [["Ag", "3a", 0, 0, 0], ["Bi", "3b", 0, 0, 0.5], ["S", "6c", 0, 0, 0.2568], ["O", "6c", 0, 0, 0.3247], ["O", "18f", 0.0277, 0.2907, 0.7684]], "relaxed_in": "r²SCAN", "starting_structure": "a calculated one from the Alexandria database"}, "values": {"net_doping_per_cm3": [1e+18, 1e+19, 1e+20, 1e+21], "seebeck_coefficient_microvolt_per_K": {"300 K": [736, 538, 341, 158], "600 K": [800, 601, 403, 205], "900 K": [820, 622, 423, 223]}, "seebeck_coefficient_with_scattering_by_density_of_states_microvolt_per_K": {"300 K": [678, 480, 284, 108], "600 K": [772, 574, 376, 186], "900 K": [813, 615, 417, 221]}, "seebeck_coefficient_by_axis_microvolt_per_K": {"a": {"300 K": [740, 542, 345, 162], "600 K": [806, 607, 409, 211], "900 K": [826, 628, 429, 228]}, "c": {"300 K": [731, 533, 336, 152], "600 K": [792, 594, 395, 197], "900 K": [813, 614, 416, 215]}}, "conductivity_over_relaxation_time_1e18_per_ohm_m_s": {"300 K": [0.0087, 0.087, 0.86, 7.7], "600 K": [0.0062, 0.062, 0.62, 5.8], "900 K": [0.0047, 0.047, 0.47, 4.4]}, "conductivity_over_relaxation_time_by_axis_1e18_per_ohm_m_s": {"a": {"300 K": [0.007, 0.07, 0.7, 6.4], "600 K": [0.0053, 0.053, 0.52, 4.9], "900 K": [0.0041, 0.041, 0.4, 3.8]}, "c": {"300 K": [0.012, 0.12, 1.2, 11], "600 K": [0.0082, 0.082, 0.81, 7.5], "900 K": [0.0059, 0.059, 0.59, 5.5]}}, "fermi_level_below_the_valence_band_top_eV": {"300 K": [-0.16, -0.1, -0.04, 0.03], "600 K": [-0.38, -0.26, -0.14, -0.01], "900 K": [-0.62, -0.44, -0.26, -0.07]}, "conductivity_mass_in_electron_masses": {"300 K": [3.2, 3.2, 3.3, 3.6], "600 K": [4.5, 4.5, 4.6, 4.9], "900 K": [6.0, 6.0, 6.0, 6.4]}, "seebeck_mass_in_electron_masses": {"300 K": [6.6, 6.6, 6.6, 6.6], "600 K": [5.4, 5.4, 5.3, 5.0], "900 K": [4.2, 4.2, 4.2, 3.9]}, "highest_power_factor_over_relaxation_time_1e10_W_per_m_K2_s": {"300 K": 19, "600 K": 24, "900 K": 22}, "doping_at_that_power_factor_per_cm3": {"300 K": 9e+20, "600 K": 1e+21, "900 K": 1e+21}, "seebeck_coefficient_at_that_power_factor_microvolt_per_K": {"300 K": 163, "600 K": 205, "900 K": 223}, "gap_of_these_bands_eV": 4.21}, "ground_state": {"method": "r²SCAN", "program": "dft", "energy_above_hull_meV_per_atom": 32, "magnetic_order": "none"}, "notes_on_the_results": {"notes": ["HSE06's levels were calculated at every k-point. A rough fit to them, from r²SCAN's bands, served only to choose the first of those k-points.", "The bands have a gap of 4.21 eV, against a gap of 3.13 eV in r²SCAN with spin–orbit coupling.", "Within 0.3 eV of their top, the valence bands have maxima at the zone-boundary point k = (0, 0.5, 1) (3 valleys). Here k is in the reciprocal axes of the conventional cell. Valleys with a barrier of under 15 meV between them count as one. Where two bands cross, the interpolation can make the crossing look like a valley.", "The sums count the calculated bands' states within 1.2 eV of the band edges, with BoltzTraP2's limit on the Fermi function's argument (fd._FD_XMAX) set to 60. For the second set, our script finds the mean squared velocity at each energy in bins of 0.005 meV, on up to eight randomly shifted k-meshes.", "BoltzTraP2 interpolated the bands from 126 k-points that symmetry leaves distinct, and misses further points near the edges by about 1 meV. As a check, the sums were repeated with those further points in the interpolation, with other random shifts. That changes the given tables of Seebeck coefficients and conductivities by 1% or less, with a coefficient's size taken as at least 86 μV/K and at most 500.", "The highest power factor is sought among the dopings of 10¹⁷ to 10²¹ per cm³ that give the coefficient the carriers' own sign, and leave the Fermi level within 0.5 eV of the gap. At 600 and 900 K it is still rising at one of those limits."]}, "run_times": {"this_property": ["r²SCAN+SOC single point with band energies, 4 runs (12 atoms, 81 k-points): from 10 s (bands at 5 k-points) to 46 s (bands at 105 k-points) on 16 vCPUs (Intel Xeon), summing to 89 s.", "Gaussian-process model of a hybrid's correction to the bands, 4 runs: 1 to 2 s each on 4 vCPUs (Intel Xeon), summing to 6 s.", "HSE06+SOC single point with band energies, 3 runs (12 atoms, 25 k-points, light settings): from 1.7 min (bands at 18 k-points) to 2.7 min (bands at 23 k-points) on 16 vCPUs (Intel Xeon), summing to 6.6 min.", "HSE06+SOC single point with band energies (12 atoms, 25 k-points, bands at 197 k-points, light settings): 9.5 min on 16 vCPUs (Intel Xeon).", "BoltzTraP2, band interpolation and Boltzmann transport, 2 runs (12 atoms, 9 bands): 26 s (166 irreducible k-points) and 30 s (126 irreducible k-points) on 4 vCPUs (AMD EPYC).", "BoltzTraP2, band interpolation and search for valleys (12 atoms, 9 bands, 126 irreducible k-points): 2 s on 4 vCPUs (AMD EPYC).", "Together these used 4.8 vCPU-hours."]}}